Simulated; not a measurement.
{"formula": "ZnGaON", "space_group": "Pca2_1", "property": "elastic stiffness", "method": {"name": "r²SCAN, from the stresses under strains of about 1% with the atoms relaxed, at 0 K", "program": "dft", "known_error": "In our tests of r²SCAN on semiconductors and insulators without moments, the bulk modulus was typically 6% from the measured one (167 crystals), and the shear modulus 4%, mostly too high (57)."}, "notes": ["The constants are the independent ones, in Voigt's notation, with x along a and y in the plane of a and b.", "The first three moduli are a polycrystal's, as Hill's means of Reuss's and Voigt's bounds, and they give the sound speeds and the Debye temperature. The hydrostatic bulk modulus is a single crystal's, in the limit of zero pressure. The minimum conductivity is Cahill's estimate of what vibrations alone would carry in the same solid fully disordered, at high temperature, and isn't the crystal's.", "An elastically stable crystal can still have unstable vibrations.", "The remaining notes are on the crystal's structure and ground state.", "The gap of an oxide of Zn, Cd, In or tetravalent Sn in r²SCAN is often half the real one."], "values": {"bulk_modulus_GPa": 170, "shear_modulus_GPa": 73.1, "young_modulus_GPa": 192, "poisson_ratio": 0.31, "elastically_stable": true, "elastic_constants_GPa": {"C11": 282, "C12": 128, "C13": 101, "C22": 275, "C23": 102, "C33": 311, "C44": 59.0, "C55": 68.6, "C66": 65.6}, "density_g_per_cm3": 5.91, "hydrostatic_bulk_modulus_GPa": 170, "bulk_modulus_bounds_GPa": [170, 170], "shear_modulus_bounds_GPa": [71.8, 74.5], "universal_anisotropy_index": 0.19, "bulk_over_shear_modulus": 2.32, "young_moduli_along_x_y_z_GPa": [212, 205, 261], "linear_compressibilities_along_x_y_z_per_TPa": [1.95, 2.02, 1.92], "longitudinal_sound_speed_km_per_s": 6.73, "transverse_sound_speed_km_per_s": 3.52, "mean_sound_speed_km_per_s": 3.94, "debye_temperature_K": 518, "minimum_lattice_thermal_conductivity_W_per_m_K": 1.5}, "structure": {"cell": {"a": 5.561, "b": 6.41, "c": 5.206}, "sites": [["Zn", "4a", 0.0793, 0.1336, 0], ["Ga", "4a", 0.0875, 0.6168, 0.0008], ["O", "4a", 0.0736, 0.1325, 0.3904], ["N", "4a", 0.0905, 0.6184, 0.3695]], "relaxed_in": "r²SCAN", "starting_structure": "a calculated one from the Open Quantum Materials Database"}, "ground_state": {"method": "r²SCAN", "program": "dft", "energy_above_hull_meV_per_atom": 10, "magnetic_order": "none"}, "notes_on_the_results": {"notes": ["The remaining notes are on the crystal's structure and ground state.", "The crystal lies 10 meV per atom above another structure of this formula, one from our own calculations in space group P3m1."]}, "run_times": {"this_property": ["r²SCAN relaxation in a fixed cell for the elastic constants, 6 runs (16 atoms, 96 k-points): from 21 s to 41 s (both of those: 5 steps) on 16 vCPUs (AMD EPYC), summing to 3.2 min."]}}